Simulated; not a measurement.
{"series": "On fluorinated monoclinic HfO₂(-111), with 18.3 F per nm², a compound of Si hands one Cl to one Hf atom, and leaves with one of the surface's halogen atoms", "what_changes": "the ligands that stay", "about": "These values are gathered from the members' own records, and the series may have further members that aren't given here. A pair of members is compared in the methods that have both. The methods disagree on it if two put it in opposite orders, each by more than any stated margin, and it's otherwise too close to tell if one is within that margin. Signs are counted likewise. A percentage is null where the mean size is within the margin. Agreement between methods doesn't show that they're right.", "quantities": [{"quantity": "the barrier from the lowest earlier minimum on the surface to the saddle, in eV", "methods_and_checks": ["A model of a step in thermal atomic layer etching. Materials and reagents are varied systematically, so this pair needn't be a known or workable etch. A star marks what is bound to the surface. Each gas is the one written molecule, though some would condense or form dimers, as those of Al and Ga do strongly. Plane-wave PAW DFT on slabs in the DFT code, with no zero-point terms. A learned potential proposed the structures, r²SCAN+rVV10 converged them, and any other method is a single point on those. This sort missed our check against the temperatures at which chlorosilanes begin to exchange Cl for F on fluoride powders, which tests only an order. Over 14 cases, the path's highest point over the free reagent in r²SCAN+rVV10 put 16 of 22 like pairs (73%) in the measured order, where the mark was 75% and chance gives 50%. No other reagent or sort of surface was tested. Si(CH₃)₄, which doesn't react, lay above SiCl₄ on 5 of the 5 fluorides that have both values, where the mark was 5 of 6. No single step's measured barrier was found. RPBE has no dispersion term, so can put a state that dispersion binds, as it does a large adsorbed molecule, far too high. The methods' agreement is therefore also counted without it. A search with twice the effort and another seed led DFT to a highest saddle or a product over 0.1 eV lower in 8 of 28 repeated cases (by up to 1.19 eV), and to another sort of outcome in 3. On bare oxides alone, it found a lower one in 4 of 7. "], "members": [{"member": "SiCl(CH₃)₃", "note": "F* + SiCl(CH₃)₃ → Cl* + SiF(CH₃)₃. Si goes to a terminal F of the same Hf atom. In r²SCAN+rVV10 this path's own products lie 0.4 eV above the saddle. It's on the prepared surface, which can rebuild to a lower form. Its own record lists a doubt.", "r²SCAN+rVV10": 1.11, "HSE06-D3(BJ)": 1.18, "rev-vdW-DF2": 1.07, "RPBE": 1.36, "ωB97M-V": 1.08}, {"member": "SiCl₂(CH₃)₂", "note": "F* + SiCl₂(CH₃)₂ → Cl* + SiFCl(CH₃)₂. Si goes to a terminal F of the same Hf atom. In r²SCAN+rVV10 this path's own products lie 0.4 eV above the saddle. It's on the prepared surface, which can rebuild to a lower form. Its own record lists a doubt.", "r²SCAN+rVV10": 1.04, "HSE06-D3(BJ)": 1.14, "rev-vdW-DF2": 1.05, "RPBE": 1.45, "ωB97M-V": 0.99}, {"member": "SiCl₃(CH₃)", "note": "F* + SiCl₃(CH₃) → Cl* + SiFCl₂(CH₃). Si goes to a terminal F of the same Hf atom. In r²SCAN+rVV10 this path's own products lie 0.2 eV above the saddle. It's on the prepared surface, which can rebuild to a lower form. Its own record lists a doubt.", "r²SCAN+rVV10": 1.04, "HSE06-D3(BJ)": 1.11, "rev-vdW-DF2": 1.08, "RPBE": 1.56, "ωB97M-V": 1.03}, {"member": "SiCl₄", "note": "F* + SiCl₄ → Cl* + SiFCl₃. Si goes to a terminal F of the same Hf atom. It's on the prepared surface, which can rebuild to a lower form. Its own record lists a doubt.", "r²SCAN+rVV10": 1.12, "HSE06-D3(BJ)": 1.17, "rev-vdW-DF2": 1.16, "RPBE": 1.64, "ωB97M-V": 1.1}, {"member": "SiFCl₃", "note": "F* + SiFCl₃ → Cl* + SiF₂Cl₂. Si goes to a terminal F of the same Hf atom. In r²SCAN+rVV10 this path's own products lie 0.2 eV above the saddle. It's on the prepared surface, which can rebuild to a lower form. Its own record lists a doubt. It counts from the gas bound at another site.", "r²SCAN+rVV10": 1.13, "HSE06-D3(BJ)": 1.16, "rev-vdW-DF2": 1.09, "RPBE": 1.25, "ωB97M-V": 1.13}, {"member": "SiF₂Cl₂", "note": "F* + SiF₂Cl₂ → Cl* + SiF₃Cl. Si goes to a terminal F of the same Hf atom. In r²SCAN+rVV10 this path's own products lie 0.2 eV above the saddle. It's on the prepared surface, which can rebuild to a lower form. Its own record lists a doubt. It counts from the gas bound at another site.", "r²SCAN+rVV10": 1.08, "HSE06-D3(BJ)": 1.1, "rev-vdW-DF2": 1.05, "RPBE": 1.21, "ωB97M-V": 1.08}, {"member": "SiHCl(CH₃)₂", "note": "F* + SiHCl(CH₃)₂ → Cl* + SiHF(CH₃)₂. Si goes to a terminal F of the same Hf atom. In r²SCAN+rVV10 this path's own products lie 0.5 eV above the saddle. It's on the prepared surface, which can rebuild to a lower form. Its own record lists a doubt.", "r²SCAN+rVV10": 1.1, "HSE06-D3(BJ)": 1.18, "rev-vdW-DF2": 1.07, "RPBE": 1.22, "ωB97M-V": 1.05}], "agreement": {"margin": 0.03, "all methods but RPBE": {"on_each_member's_sign": {"agree": 7, "disagree": 0}, "on_each_pair's_order": {"agree": 2, "disagree": 1, "too_close_to_tell": 18}}, "all methods": {"on_each_member's_sign": {"agree": 7, "disagree": 0}, "on_each_pair's_order": {"agree": 2, "disagree": 9, "too_close_to_tell": 10}}, "HSE06-D3(BJ) against r²SCAN+rVV10": {"on_each_member's_sign": {"agree": 7, "disagree": 0}, "on_each_pair's_order": {"agree": 8, "disagree": 1, "too_close_to_tell": 12}, "mean_difference": 0.06, "mean_absolute_difference_as_percent_of_the_mean_size": 5.5, "mean_absolute_difference_in_changes_between_members_as_percent_of_their_mean_size": 78.3}, "rev-vdW-DF2 against r²SCAN+rVV10": {"on_each_member's_sign": {"agree": 7, "disagree": 0}, "on_each_pair's_order": {"agree": 5, "disagree": 0, "too_close_to_tell": 16}, "mean_difference": -0.00714, "mean_absolute_difference_as_percent_of_the_mean_size": 3.0, "mean_absolute_difference_in_changes_between_members_as_percent_of_their_mean_size": 95.7}, "ωB97M-V against r²SCAN+rVV10": {"on_each_member's_sign": {"agree": 7, "disagree": 0}, "on_each_pair's_order": {"agree": 10, "disagree": 0, "too_close_to_tell": 11}, "mean_difference": -0.0229, "mean_absolute_difference_as_percent_of_the_mean_size": 2.1, "mean_absolute_difference_in_changes_between_members_as_percent_of_their_mean_size": 58.7}, "RPBE against r²SCAN+rVV10": {"on_each_member's_sign": {"agree": 7, "disagree": 0}, "on_each_pair's_order": {"agree": 4, "disagree": 8, "too_close_to_tell": 9}, "mean_difference": 0.296, "mean_absolute_difference_as_percent_of_the_mean_size": 27.2, "mean_absolute_difference_in_changes_between_members_as_percent_of_their_mean_size": 495.7}}}, {"quantity": "the saddle's energy from the gas, in eV", "methods_and_checks": ["A model of a step in thermal atomic layer etching. Materials and reagents are varied systematically, so this pair needn't be a known or workable etch. A star marks what is bound to the surface. Each gas is the one written molecule, though some would condense or form dimers, as those of Al and Ga do strongly. Plane-wave PAW DFT on slabs in the DFT code, with no zero-point terms. A learned potential proposed the structures, r²SCAN+rVV10 converged them, and any other method is a single point on those. This sort missed our check against the temperatures at which chlorosilanes begin to exchange Cl for F on fluoride powders, which tests only an order. Over 14 cases, the path's highest point over the free reagent in r²SCAN+rVV10 put 16 of 22 like pairs (73%) in the measured order, where the mark was 75% and chance gives 50%. No other reagent or sort of surface was tested. Si(CH₃)₄, which doesn't react, lay above SiCl₄ on 5 of the 5 fluorides that have both values, where the mark was 5 of 6. No single step's measured barrier was found. RPBE has no dispersion term, so can put a state that dispersion binds, as it does a large adsorbed molecule, far too high. The methods' agreement is therefore also counted without it. A search with twice the effort and another seed led DFT to a highest saddle or a product over 0.1 eV lower in 8 of 28 repeated cases (by up to 1.19 eV), and to another sort of outcome in 3. On bare oxides alone, it found a lower one in 4 of 7. "], "members": [{"member": "SiCl(CH₃)₃", "note": "F* + SiCl(CH₃)₃ → Cl* + SiF(CH₃)₃. Si goes to a terminal F of the same Hf atom. In r²SCAN+rVV10 this path's own products lie 0.4 eV above the saddle. It's on the prepared surface, which can rebuild to a lower form. Its own record lists a doubt.", "r²SCAN+rVV10": 0.49, "HSE06-D3(BJ)": 0.44, "rev-vdW-DF2": 0.6, "RPBE": 1.71, "ωB97M-V": 0.43}, {"member": "SiCl₂(CH₃)₂", "note": "F* + SiCl₂(CH₃)₂ → Cl* + SiFCl(CH₃)₂. Si goes to a terminal F of the same Hf atom. In r²SCAN+rVV10 this path's own products lie 0.4 eV above the saddle. It's on the prepared surface, which can rebuild to a lower form. Its own record lists a doubt.", "r²SCAN+rVV10": 0.48, "HSE06-D3(BJ)": 0.44, "rev-vdW-DF2": 0.62, "RPBE": 1.79, "ωB97M-V": 0.4}, {"member": "SiCl₃(CH₃)", "note": "F* + SiCl₃(CH₃) → Cl* + SiFCl₂(CH₃). Si goes to a terminal F of the same Hf atom. In r²SCAN+rVV10 this path's own products lie 0.2 eV above the saddle. It's on the prepared surface, which can rebuild to a lower form. Its own record lists a doubt.", "r²SCAN+rVV10": 0.55, "HSE06-D3(BJ)": 0.5, "rev-vdW-DF2": 0.71, "RPBE": 1.89, "ωB97M-V": 0.48}, {"member": "SiCl₄", "note": "F* + SiCl₄ → Cl* + SiFCl₃. Si goes to a terminal F of the same Hf atom. It's on the prepared surface, which can rebuild to a lower form. Its own record lists a doubt.", "r²SCAN+rVV10": 0.66, "HSE06-D3(BJ)": 0.59, "rev-vdW-DF2": 0.81, "RPBE": 1.97, "ωB97M-V": 0.6}, {"member": "SiFCl₃", "note": "F* + SiFCl₃ → Cl* + SiF₂Cl₂. Si goes to a terminal F of the same Hf atom. In r²SCAN+rVV10 this path's own products lie 0.2 eV above the saddle. It's on the prepared surface, which can rebuild to a lower form. Its own record lists a doubt.", "r²SCAN+rVV10": 0.54, "HSE06-D3(BJ)": 0.51, "rev-vdW-DF2": 0.7, "RPBE": 1.76, "ωB97M-V": 0.5}, {"member": "SiF₂Cl₂", "note": "F* + SiF₂Cl₂ → Cl* + SiF₃Cl. Si goes to a terminal F of the same Hf atom. In r²SCAN+rVV10 this path's own products lie 0.2 eV above the saddle. It's on the prepared surface, which can rebuild to a lower form. Its own record lists a doubt.", "r²SCAN+rVV10": 0.53, "HSE06-D3(BJ)": 0.51, "rev-vdW-DF2": 0.7, "RPBE": 1.7, "ωB97M-V": 0.49}, {"member": "SiHCl(CH₃)₂", "note": "F* + SiHCl(CH₃)₂ → Cl* + SiHF(CH₃)₂. Si goes to a terminal F of the same Hf atom. In r²SCAN+rVV10 this path's own products lie 0.5 eV above the saddle. It's on the prepared surface, which can rebuild to a lower form. Its own record lists a doubt.", "r²SCAN+rVV10": 0.44, "HSE06-D3(BJ)": 0.38, "rev-vdW-DF2": 0.55, "RPBE": 1.59, "ωB97M-V": 0.39}], "agreement": {"margin": 0.03, "all methods but RPBE": {"on_each_member's_sign": {"agree": 7, "disagree": 0}, "on_each_pair's_order": {"agree": 16, "disagree": 0, "too_close_to_tell": 5}}, "all methods": {"on_each_member's_sign": {"agree": 7, "disagree": 0}, "on_each_pair's_order": {"agree": 13, "disagree": 1, "too_close_to_tell": 7}}, "HSE06-D3(BJ) against r²SCAN+rVV10": {"on_each_member's_sign": {"agree": 7, "disagree": 0}, "on_each_pair's_order": {"agree": 17, "disagree": 0, "too_close_to_tell": 4}, "mean_difference": -0.0457, "mean_absolute_difference_as_percent_of_the_mean_size": 8.7, "mean_absolute_difference_in_changes_between_members_as_percent_of_their_mean_size": 25.9}, "rev-vdW-DF2 against r²SCAN+rVV10": {"on_each_member's_sign": {"agree": 7, "disagree": 0}, "on_each_pair's_order": {"agree": 17, "disagree": 0, "too_close_to_tell": 4}, "mean_difference": 0.143, "mean_absolute_difference_as_percent_of_the_mean_size": 27.1, "mean_absolute_difference_in_changes_between_members_as_percent_of_their_mean_size": 35.3}, "ωB97M-V against r²SCAN+rVV10": {"on_each_member's_sign": {"agree": 7, "disagree": 0}, "on_each_pair's_order": {"agree": 16, "disagree": 0, "too_close_to_tell": 5}, "mean_difference": -0.0571, "mean_absolute_difference_as_percent_of_the_mean_size": 10.8, "mean_absolute_difference_in_changes_between_members_as_percent_of_their_mean_size": 22.4}, "RPBE against r²SCAN+rVV10": {"on_each_member's_sign": {"agree": 7, "disagree": 0}, "on_each_pair's_order": {"agree": 14, "disagree": 1, "too_close_to_tell": 6}, "mean_difference": 1.25, "mean_absolute_difference_as_percent_of_the_mean_size": 236.3, "mean_absolute_difference_in_changes_between_members_as_percent_of_their_mean_size": 110.6}}}, {"quantity": "the adsorption energy, in eV", "methods_and_checks": ["A model of a step in thermal atomic layer etching. Materials and reagents are varied systematically, so this pair needn't be a known or workable etch. A star marks what is bound to the surface. Each gas is the one written molecule, though some would condense or form dimers, as those of Al and Ga do strongly. Plane-wave PAW DFT on slabs in the DFT code, with no zero-point terms. A learned potential proposed the structures, r²SCAN+rVV10 converged them, and any other method is a single point on those. This sort missed our check against the temperatures at which chlorosilanes begin to exchange Cl for F on fluoride powders, which tests only an order. Over 14 cases, the path's highest point over the free reagent in r²SCAN+rVV10 put 16 of 22 like pairs (73%) in the measured order, where the mark was 75% and chance gives 50%. No other reagent or sort of surface was tested. Si(CH₃)₄, which doesn't react, lay above SiCl₄ on 5 of the 5 fluorides that have both values, where the mark was 5 of 6. No single step's measured barrier was found. RPBE has no dispersion term, so can put a state that dispersion binds, as it does a large adsorbed molecule, far too high. The methods' agreement is therefore also counted without it. A search with twice the effort and another seed led DFT to a highest saddle or a product over 0.1 eV lower in 8 of 28 repeated cases (by up to 1.19 eV), and to another sort of outcome in 3. On bare oxides alone, it found a lower one in 4 of 7. "], "members": [{"member": "SiCl(CH₃)₃", "note": "F* + SiCl(CH₃)₃ → Cl* + SiF(CH₃)₃. It's on the prepared surface, which can rebuild to a lower form. Its own record lists a doubt.", "r²SCAN+rVV10": -0.61, "HSE06-D3(BJ)": -0.74, "rev-vdW-DF2": -0.48, "RPBE": 0.35, "ωB97M-V": -0.65}, {"member": "SiCl₂(CH₃)₂", "note": "F* + SiCl₂(CH₃)₂ → Cl* + SiFCl(CH₃)₂. It's on the prepared surface, which can rebuild to a lower form. Its own record lists a doubt.", "r²SCAN+rVV10": -0.57, "HSE06-D3(BJ)": -0.7, "rev-vdW-DF2": -0.44, "RPBE": 0.33, "ωB97M-V": -0.6}, {"member": "SiCl₃(CH₃)", "note": "F* + SiCl₃(CH₃) → Cl* + SiFCl₂(CH₃). It's on the prepared surface, which can rebuild to a lower form. Its own record lists a doubt.", "r²SCAN+rVV10": -0.49, "HSE06-D3(BJ)": -0.6, "rev-vdW-DF2": -0.37, "RPBE": 0.33, "ωB97M-V": -0.54}, {"member": "SiCl₄", "note": "F* + SiCl₄ → Cl* + SiFCl₃. It's on the prepared surface, which can rebuild to a lower form. Its own record lists a doubt.", "r²SCAN+rVV10": -0.46, "HSE06-D3(BJ)": -0.58, "rev-vdW-DF2": -0.35, "RPBE": 0.33, "ωB97M-V": -0.5}, {"member": "SiFCl₃", "note": "F* + SiFCl₃ → Cl* + SiF₂Cl₂. It's on the prepared surface, which can rebuild to a lower form. Its own record lists a doubt.", "r²SCAN+rVV10": -0.59, "HSE06-D3(BJ)": -0.65, "rev-vdW-DF2": -0.38, "RPBE": 0.51, "ωB97M-V": -0.63}, {"member": "SiF₂Cl₂", "note": "F* + SiF₂Cl₂ → Cl* + SiF₃Cl. It's on the prepared surface, which can rebuild to a lower form. Its own record lists a doubt.", "r²SCAN+rVV10": -0.55, "HSE06-D3(BJ)": -0.59, "rev-vdW-DF2": -0.35, "RPBE": 0.49, "ωB97M-V": -0.58}, {"member": "SiHCl(CH₃)₂", "note": "F* + SiHCl(CH₃)₂ → Cl* + SiHF(CH₃)₂. It's on the prepared surface, which can rebuild to a lower form. Its own record lists a doubt.", "r²SCAN+rVV10": -0.66, "HSE06-D3(BJ)": -0.8, "rev-vdW-DF2": -0.52, "RPBE": 0.37, "ωB97M-V": -0.66}], "agreement": {"margin": 0.03, "all methods but RPBE": {"on_each_member's_sign": {"agree": 7, "disagree": 0}, "on_each_pair's_order": {"agree": 10, "disagree": 0, "too_close_to_tell": 11}}, "all methods": {"on_each_member's_sign": {"agree": 0, "disagree": 7}, "on_each_pair's_order": {"agree": 2, "disagree": 7, "too_close_to_tell": 12}}, "HSE06-D3(BJ) against r²SCAN+rVV10": {"on_each_member's_sign": {"agree": 7, "disagree": 0}, "on_each_pair's_order": {"agree": 15, "disagree": 0, "too_close_to_tell": 6}, "mean_difference": -0.104, "mean_absolute_difference_as_percent_of_the_mean_size": 18.6, "mean_absolute_difference_in_changes_between_members_as_percent_of_their_mean_size": 52.3}, "rev-vdW-DF2 against r²SCAN+rVV10": {"on_each_member's_sign": {"agree": 7, "disagree": 0}, "on_each_pair's_order": {"agree": 12, "disagree": 0, "too_close_to_tell": 9}, "mean_difference": 0.149, "mean_absolute_difference_as_percent_of_the_mean_size": 26.5, "mean_absolute_difference_in_changes_between_members_as_percent_of_their_mean_size": 53.4}, "ωB97M-V against r²SCAN+rVV10": {"on_each_member's_sign": {"agree": 7, "disagree": 0}, "on_each_pair's_order": {"agree": 15, "disagree": 0, "too_close_to_tell": 6}, "mean_difference": -0.0329, "mean_absolute_difference_as_percent_of_the_mean_size": 5.9, "mean_absolute_difference_in_changes_between_members_as_percent_of_their_mean_size": 20.5}, "RPBE against r²SCAN+rVV10": {"on_each_member's_sign": {"agree": 0, "disagree": 7}, "on_each_pair's_order": {"agree": 3, "disagree": 7, "too_close_to_tell": 11}, "mean_difference": 0.949, "mean_absolute_difference_as_percent_of_the_mean_size": 169.0, "mean_absolute_difference_in_changes_between_members_as_percent_of_their_mean_size": 170.5}}}, {"quantity": "the reaction energy, in eV", "methods_and_checks": ["A model of a step in thermal atomic layer etching. Materials and reagents are varied systematically, so this pair needn't be a known or workable etch. A star marks what is bound to the surface. Each gas is the one written molecule, though some would condense or form dimers, as those of Al and Ga do strongly. Plane-wave PAW DFT on slabs in the DFT code, with no zero-point terms. A learned potential proposed the structures, r²SCAN+rVV10 converged them, and any other method is a single point on those. This sort missed our check against the temperatures at which chlorosilanes begin to exchange Cl for F on fluoride powders, which tests only an order. Over 14 cases, the path's highest point over the free reagent in r²SCAN+rVV10 put 16 of 22 like pairs (73%) in the measured order, where the mark was 75% and chance gives 50%. No other reagent or sort of surface was tested. Si(CH₃)₄, which doesn't react, lay above SiCl₄ on 5 of the 5 fluorides that have both values, where the mark was 5 of 6. No single step's measured barrier was found. RPBE has no dispersion term, so can put a state that dispersion binds, as it does a large adsorbed molecule, far too high. The methods' agreement is therefore also counted without it. A search with twice the effort and another seed led DFT to a highest saddle or a product over 0.1 eV lower in 8 of 28 repeated cases (by up to 1.19 eV), and to another sort of outcome in 3. On bare oxides alone, it found a lower one in 4 of 7. "], "members": [{"member": "SiCl(CH₃)₃", "note": "F* + SiCl(CH₃)₃ → Cl* + SiF(CH₃)₃. It's on the prepared surface, which can rebuild to a lower form. The surface after is in the lowest form that was found with the ligand on that atom, and not the path's own. Its own record lists a doubt.", "r²SCAN+rVV10": 0.03, "rev-vdW-DF2": 0.05, "RPBE": 0.22, "HSE06-D3(BJ)": -0.02, "ωB97M-V": 0.0}, {"member": "SiCl₂(CH₃)₂", "note": "F* + SiCl₂(CH₃)₂ → Cl* + SiFCl(CH₃)₂. It's on the prepared surface, which can rebuild to a lower form. The surface after is in the lowest form that was found with the ligand on that atom, and not the path's own. Its own record lists a doubt.", "r²SCAN+rVV10": -0.05, "rev-vdW-DF2": -0.01, "RPBE": 0.15, "HSE06-D3(BJ)": -0.09, "ωB97M-V": -0.08}, {"member": "SiCl₃(CH₃)", "note": "F* + SiCl₃(CH₃) → Cl* + SiFCl₂(CH₃). It's on the prepared surface, which can rebuild to a lower form. The surface after is in the lowest form that was found with the ligand on that atom, and not the path's own. Its own record lists a doubt.", "r²SCAN+rVV10": -0.09, "rev-vdW-DF2": -0.05, "RPBE": 0.11, "HSE06-D3(BJ)": -0.14, "ωB97M-V": -0.12}, {"member": "SiCl₄", "note": "F* + SiCl₄ → Cl* + SiFCl₃. It's on the prepared surface, which can rebuild to a lower form. The surface after is in the lowest form that was found with the ligand on that atom, and not the path's own. Its own record lists a doubt.", "r²SCAN+rVV10": -0.12, "rev-vdW-DF2": -0.07, "RPBE": 0.1, "HSE06-D3(BJ)": -0.16, "ωB97M-V": -0.14}, {"member": "SiFCl₃", "note": "F* + SiFCl₃ → Cl* + SiF₂Cl₂. It's on the prepared surface, which can rebuild to a lower form. The surface after is in the lowest form that was found with the ligand on that atom, and not the path's own. Its own record lists a doubt.", "r²SCAN+rVV10": -0.13, "rev-vdW-DF2": -0.08, "RPBE": 0.09, "HSE06-D3(BJ)": -0.18, "ωB97M-V": -0.16}, {"member": "SiF₂Cl₂", "note": "F* + SiF₂Cl₂ → Cl* + SiF₃Cl. It's on the prepared surface, which can rebuild to a lower form. The surface after is in the lowest form that was found with the ligand on that atom, and not the path's own. Its own record lists a doubt.", "r²SCAN+rVV10": -0.13, "rev-vdW-DF2": -0.09, "RPBE": 0.09, "HSE06-D3(BJ)": -0.2, "ωB97M-V": -0.16}, {"member": "SiHCl(CH₃)₂", "note": "F* + SiHCl(CH₃)₂ → Cl* + SiHF(CH₃)₂. It's on the prepared surface, which can rebuild to a lower form. The surface after is in the lowest form that was found with the ligand on that atom, and not the path's own. Its own record lists a doubt.", "r²SCAN+rVV10": 0.03, "rev-vdW-DF2": 0.05, "RPBE": 0.23, "HSE06-D3(BJ)": -0.02, "ωB97M-V": 0.0}], "agreement": {"margin": 0.03, "all methods but RPBE": {"on_each_member's_sign": {"agree": 4, "disagree": 0, "too_close_to_tell": 3}, "on_each_pair's_order": {"agree": 15, "disagree": 0, "too_close_to_tell": 6}}, "all methods": {"on_each_member's_sign": {"agree": 0, "disagree": 5, "too_close_to_tell": 2}, "on_each_pair's_order": {"agree": 14, "disagree": 0, "too_close_to_tell": 7}}, "rev-vdW-DF2 against r²SCAN+rVV10": {"on_each_member's_sign": {"agree": 4, "disagree": 0, "too_close_to_tell": 3}, "on_each_pair's_order": {"agree": 15, "disagree": 0, "too_close_to_tell": 6}, "mean_difference": 0.0371, "mean_absolute_difference_as_percent_of_the_mean_size": 44.8, "mean_absolute_difference_in_changes_between_members_as_percent_of_their_mean_size": 17.2}, "HSE06-D3(BJ) against r²SCAN+rVV10": {"on_each_member's_sign": {"agree": 5, "disagree": 0, "too_close_to_tell": 2}, "on_each_pair's_order": {"agree": 16, "disagree": 0, "too_close_to_tell": 5}, "mean_difference": -0.05, "mean_absolute_difference_as_percent_of_the_mean_size": 60.3, "mean_absolute_difference_in_changes_between_members_as_percent_of_their_mean_size": 12.6}, "ωB97M-V against r²SCAN+rVV10": {"on_each_member's_sign": {"agree": 5, "disagree": 0, "too_close_to_tell": 2}, "on_each_pair's_order": {"agree": 16, "disagree": 0, "too_close_to_tell": 5}, "mean_difference": -0.0286, "mean_absolute_difference_as_percent_of_the_mean_size": 34.5, "mean_absolute_difference_in_changes_between_members_as_percent_of_their_mean_size": 3.4}, "RPBE against r²SCAN+rVV10": {"on_each_member's_sign": {"agree": 0, "disagree": 5, "too_close_to_tell": 2}, "on_each_pair's_order": {"agree": 14, "disagree": 0, "too_close_to_tell": 7}, "mean_difference": 0.207, "mean_absolute_difference_as_percent_of_the_mean_size": 250.0, "mean_absolute_difference_in_changes_between_members_as_percent_of_their_mean_size": 17.2}}}]}